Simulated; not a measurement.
{"formula": "Cu2ZnGeS4", "space_group": "I-4", "property": "the gap and the moments in a hybrid functional", "method": {"name": "a hybrid functional, starting from the crystal as relaxed in r²SCAN", "program": "dft", "settings": {"hybrid": "r2SCANh"}, "run_in": "r²SCANh", "as_run": ["The DFT code calculated the crystal as relaxed in r²SCAN, with no atom moved, in r²SCANh, which has 10% exact exchange at every range, with the rest of exchange and correlation from r²SCAN."], "in_general": "Bands and any moments are made self-consistent in the hybrid from the ground state's magnetic order, with atoms held and without spin–orbit coupling. The less a crystal screens, the more exact exchange it needs. In our tests against 125 nonmagnetic solids' measured gaps, HSE06 was mostly nearer where PBE0 gave under 5 eV, which averaged 0.5 too wide. PBE0 was nearer above. Beyond 6.5 eV both fell short. The DFT code gives the levels and the moments, and our own scripts find the band edges among them."}, "notes": ["The DFT code calculated the crystal as relaxed in r²SCAN, with no atom moved, in r²SCANh, which has 10% exact exchange at every range, with the rest of exchange and correlation from r²SCAN."], "structure": {"cell": {"a": 5.308, "c": 10.526}, "sites": [["Cu", "2a", 0, 0, 0], ["Cu", "2c", 0, 0.5, 0.25], ["Zn", "2b", 0, 0, 0.5], ["Ge", "2d", 0, 0.5, 0.75], ["S", "8g", 0.2423, 0.2501, 0.8729]], "relaxed_in": "r²SCAN", "starting_structure": "a calculated one from the Materials Cloud three-dimensional crystals database, as copied in the data set Massive Atomic Diversity"}, "values": {"band_gap_by_r²SCANh_in_eV": 1.71}, "notes_on_the_results": {"notes": ["Band gap (r²SCANh): 1.71 eV, direct, at Γ. r²SCAN's own gap is 1.02 eV, and direct."]}, "run_times": {"this_calculation": ["r²SCANh single point with band energies (8 atoms, 5×5×5 k-mesh, bands at 3 k-points): 24 s on 16 vCPUs (AMD EPYC)."]}}